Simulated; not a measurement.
{"formula": "Cu3Fe4(PO4)6", "space_group": "P-1", "property": "electric field gradients and quadrupole couplings", "method": {"name": "r²SCAN+U (U = 3 eV on Cu and 2.5 eV on Fe)", "program": "dft", "known_error": "In our tests on 74 crystals, none a known magnet or with a U, 83 quadrupole couplings lay typically 10% from the measured ones, but small ones can be far off, and in four salts with nearly degenerate d orbitals Fe's Mössbauer splittings were mostly 1.6 to 3 times too large."}, "notes": ["The gradients are for atoms at rest. Vzz is the tensor's principal value of largest size. A coupling is the size of eQVzz/h, for the isotope's tabulated quadrupole moment Q (Stone, IAEA, INDC(NDS)-0833, 2021). A site's number counts its element's sites in the structure's order.", "The gradients are those of the magnetic state, whose order, uneven filling of the orbitals or slight distortion can give a site a gradient or an asymmetry that the structure's symmetry forbids. Where it makes a site's atoms differ, the largest is given. An NQR line leaves out the hyperfine field of that order, which would split it.", "The remaining notes are on the crystal's structure and ground state.", "In our tests on ten oxides and oxychlorides of divalent Cu, the gap in r²SCAN with a U missed measured ones by 0.4 eV on average, and was from 1.0 too narrow to 0.4 too wide.", "r²SCAN+U can choose the wrong magnetic order, or give one to a crystal that really has none.", "Where Cu is beyond divalent, the gap and the moments can be false: r²SCAN with a U gave both to LaCuO₃, whose films are paramagnetic metals (Wang et al., arXiv:2504.07369, 2025)."], "caution": "Some of these results are doubtful; see the notes after them.", "structure": {"cell": {"a": 6.271, "b": 7.88, "c": 9.345, "alpha": 105.6, "beta": 107.06, "gamma": 100.91}, "sites": [["Cu", "1a", 0, 0, 0], ["Cu", "2i", 0.2608, 0.8006, 0.2682], ["Fe", "2i", 0.0463, 0.7206, 0.5225], ["Fe", "2i", 0.3878, 0.4481, 0.118], ["P", "2i", 0.0935, 0.6002, 0.8341], ["P", "2i", 0.2322, 0.1469, 0.7728], ["P", "2i", 0.4044, 0.2285, 0.3765], ["O", "2i", 0.0215, 0.1966, 0.6725], ["O", "2i", 0.0686, 0.5552, 0.6567], ["O", "2i", 0.1221, 0.5289, 0.1592], ["O", "2i", 0.1146, 0.7967, 0.92], ["O", "2i", 0.2063, 0.9461, 0.7031], ["O", "2i", 0.2298, 0.1947, 0.9456], ["O", "2i", 0.2502, 0.2745, 0.471], ["O", "2i", 0.2911, 0.0359, 0.2468], ["O", "2i", 0.3096, 0.5432, 0.9163], ["O", "2i", 0.3585, 0.753, 0.5009], ["O", "2i", 0.4413, 0.3637, 0.2887], ["O", "2i", 0.4631, 0.2636, 0.7753]], "relaxed_in": "r²SCAN+U (U = 3 eV on Cu and 2.5 eV on Fe)", "starting_structure": "a calculated one from the Open Quantum Materials Database"}, "values": {"sites": {"Cu1": {"Vzz_1e21_V_per_m2": 22.0, "asymmetry": 0.77, "Vzz_axis": "towards a neighbouring O", "isotope": "63Cu", "quadrupole_coupling_size_MHz": 117, "highest_NQR_line_MHz": 64.1}, "Cu2": {"Vzz_1e21_V_per_m2": -20.3, "asymmetry": 0.53, "Vzz_axis": "at 74° to its shortest bond (to O)", "isotope": "63Cu", "quadrupole_coupling_size_MHz": 108, "highest_NQR_line_MHz": 56.4}, "Fe1": {"Vzz_1e21_V_per_m2": -6.29, "asymmetry": 0.29}, "Fe2": {"Vzz_1e21_V_per_m2": 3.84, "asymmetry": 0.55}, "P1": {"Vzz_1e21_V_per_m2": -2.27, "asymmetry": 0.23}, "P2": {"Vzz_1e21_V_per_m2": -1.97, "asymmetry": 0.35}, "P3": {"Vzz_1e21_V_per_m2": 0.98, "asymmetry": 0.19}, "O1": {"Vzz_1e21_V_per_m2": 9.17, "asymmetry": 0.95, "isotope": "17O", "quadrupole_coupling_size_MHz": 5.67, "highest_NQR_line_MHz": 1.51}, "O2": {"Vzz_1e21_V_per_m2": 9.64, "asymmetry": 0.73, "isotope": "17O", "quadrupole_coupling_size_MHz": 5.97, "highest_NQR_line_MHz": 1.65}, "O3": {"Vzz_1e21_V_per_m2": 9.22, "asymmetry": 0.83, "isotope": "17O", "quadrupole_coupling_size_MHz": 5.71, "highest_NQR_line_MHz": 1.55}, "O4": {"Vzz_1e21_V_per_m2": 11.4, "asymmetry": 0.12, "isotope": "17O", "quadrupole_coupling_size_MHz": 7.04, "highest_NQR_line_MHz": 2.11}, "O5": {"Vzz_1e21_V_per_m2": 9.94, "asymmetry": 0.23, "isotope": "17O", "quadrupole_coupling_size_MHz": 6.15, "highest_NQR_line_MHz": 1.83}, "O6": {"Vzz_1e21_V_per_m2": 8.76, "asymmetry": 0.97, "isotope": "17O", "quadrupole_coupling_size_MHz": 5.42, "highest_NQR_line_MHz": 1.44}, "O7": {"Vzz_1e21_V_per_m2": 10.0, "asymmetry": 0.04, "isotope": "17O", "quadrupole_coupling_size_MHz": 6.22, "highest_NQR_line_MHz": 1.86}, "O8": {"Vzz_1e21_V_per_m2": 8.99, "asymmetry": 1.0, "isotope": "17O", "quadrupole_coupling_size_MHz": 5.56, "highest_NQR_line_MHz": 1.47}, "O9": {"Vzz_1e21_V_per_m2": 10.1, "asymmetry": 0.68, "isotope": "17O", "quadrupole_coupling_size_MHz": 6.25, "highest_NQR_line_MHz": 1.74}, "O10": {"Vzz_1e21_V_per_m2": 9.2, "asymmetry": 0.61, "isotope": "17O", "quadrupole_coupling_size_MHz": 5.69, "highest_NQR_line_MHz": 1.61}, "O11": {"Vzz_1e21_V_per_m2": 10.1, "asymmetry": 0.09, "isotope": "17O", "quadrupole_coupling_size_MHz": 6.27, "highest_NQR_line_MHz": 1.88}, "O12": {"Vzz_1e21_V_per_m2": 9.73, "asymmetry": 0.85, "isotope": "17O", "quadrupole_coupling_size_MHz": 6.02, "highest_NQR_line_MHz": 1.63}}}, "ground_state": {"method": "r²SCAN+U", "program": "dft", "energy_above_hull_meV_per_atom": 0, "magnetic_order": "antiferromagnetic"}, "notes_on_the_results": {"notes": ["By Löwdin's projections, Cu1's d orbitals hold 9.17 electrons, and dxy + dx²−y² − (dxz + dyz)/2 − dz² is +0.72, with z along the axis of Vzz; Cu2's d orbitals hold 9.22 electrons, and dxy + dx²−y² − (dxz + dyz)/2 − dz² is −0.70, with z along the axis of Vzz. These counts move charge from anions to cations, so they compare only between sites with like neighbours, and to about 0.03 electron. A positive imbalance makes Vzz more positive, but uneven p orbitals, which aren't counted, often outweigh it.", "Where the asymmetry is near 1, Vzz's sign and axis say little.", "The remaining notes are on the crystal's structure and ground state.", "The electrons with a U may settle in several states, and this is the lowest that a search found in this cell."]}, "run_times": {"this_property": ["r²SCAN+U single point with electric field gradients (74 atoms, 48 k-points, spin-polarised): 3.5 min on 16 vCPUs (AMD EPYC).", "r²SCAN+U single point (74 atoms, 48 k-points, spin-polarised): 7.3 min on 16 vCPUs (AMD EPYC).", "Together these used 2.9 vCPU-hours."]}}